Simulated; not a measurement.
{"formula": "AgGaO2", "space_group": "R-3m", "property": "point defect", "of": {"defect": "Cl on O's site"}, "method": {"name": "HSE06 supercell at one k-point, with the atoms relaxed from where r²SCAN left them after a search in PBEsol, and corrected for its size, with r²SCAN's changes of energy in a larger supercell of 140 atoms", "program": "VASP 6.6.1, with our DFT code for the band gap and the permittivities, and pydefect 0.10.1 for the correction", "known_error": "Twenty donors' levels were 0.13 eV from measured ones on average, but the eight deeper than 0.1 eV were 0.3 off and the worst 1.2; those tests had no larger supercell and no relaxation in the hybrid."}, "notes": ["Charges from +1 to −1 were calculated, in a supercell of 72 atoms whose images lie 9.7 Å apart. There, at one mean-value k-point, away from Γ, VASP relaxed eleven defect structures with PBEsol, and then, with r²SCAN, the best at each charge that the defect held. A relaxation stops, often at its first step in the second functional, once it is predicted to gain under 4 meV more in the first or 8 meV in the second, and that gain is counted. One that runs out of steps may have up to 50 meV left. The size correction (after Kumagai and Oba) uses a static permittivity of 8.3 to 11.8 by axis.", "Only the nearest neighbours are listed, so longer bonds may be left out.", "A shallow level's depth isn't the hybrid's own, since the model takes its mass and permittivity from the study in r²SCAN.", "The remaining notes are on the crystal's structure and ground state.", "r²SCAN puts Cu's and Ag's filled d levels too high, so such a compound's gap is typically 0.8 to 1.5 eV too narrow, and can close."], "caution": "Some of these results are doubtful; see the notes after them.", "values": {"host_band_gap_eV": 2.02, "stable_charges": [1, 0], "further_charges_may_be_stable": true, "transition_levels": [{"charges": "+1/0", "above_valence_band_eV": 1.98, "below_conduction_band_eV": 0.04, "kind": "shallow donor"}]}, "structure": {"cell": {"a": 2.984, "c": 18.626}, "sites": [["Ag", "3a", 0, 0, 0], ["Ga", "3b", 0, 0, 0.5], ["O", "6c", 0, 0, 0.1128]], "relaxed_in": "r²SCAN", "starting_structure": "a calculated one from the Open Quantum Materials Database"}, "ground_state": {"method": "r²SCAN", "program": "our DFT code", "energy_above_hull_meV_per_atom": 0, "magnetic_order": "none"}, "notes_on_the_results": {"notes": ["VASP then relaxed the perfect cell and two of the defect's structures in HSE06, on the same lattice. The perfect cell's atoms hardly moved. The valence-band top is the perfect cell's highest level, moved by r²SCAN's step from its k-point to the true top, and the gap of 2.0 eV is HSE06's by our DFT code.", "With r²SCAN, VASP also relaxed the states that are stable or nearly so in a larger supercell, of 140 atoms whose images lie 12.9 Å apart, and corrected them likewise. That changed their energies by −0.01 eV at +1. HSE06 wasn't run in that cell, and its energies at those charges are given the same changes.", "As the Fermi level rises through the gap, the defect's charge goes from +1 to 0. (+1/0) is shallow: no deeper state of its electron was found, and a hydrogen-like model with a calculated band mass of 0.36 free-electron masses binds it by roughly 0.044 eV. No negative state was found to be stable in the gap.", "Counting from the valence-band top, the study from r²SCAN's energies, in the same gap, has (+1/0) shallow, about 0.044 eV from the conduction-band bottom by a hydrogen-like model.", "At a charge of +1, it has 1 Ag at 2.20 Å and 3 Ga at 2.41 Å, where O had 3 Ga at 1.99 Å and 1 Ag at 2.10 Å, and lies 0.3 Å off the site.", "In HSE06 some of the charge is in a band at a charge of 0, so that state is left out.", "The defect's own relaxation in HSE06 gained 0.01 eV at +1.", "At a charge of −1 the extra electrons spread widely from each of the search's usual starting structures that settled in PBEsol, whose conduction band lies too low. So four distorted starting structures were relaxed again at a k-point where that band lies 0.62 eV higher. None gave a settled structure with those electrons localised in the gap. A DX centre isn't ruled out.", "These further numbers aren't settled. A state at a charge of 0 isn't counted, since some of the charge is in a band. If it is counted, then by HSE06's own states, at +1 and 0, (+1/0) lies 0.72 eV inside the conduction band. The energy of so spread an electron depends on the cell. At its one k-point, the perfect crystal's lowest empty level lies 1.01 eV above the conduction-band bottom, and the electron gains up to 0.15 eV by exchange with itself."]}, "run_times": {"this_property": ["Our DFT code, r²SCAN single point (4 atoms, 256 k-points): 5 s on 4 vCPUs (AMD EPYC).", "Our DFT code, HSE06 single point with band energies (4 atoms, 432 k-points, bands at 1 k-point): 19 s on 16 vCPUs (AMD EPYC).", "Our DFT code, r²SCAN single point with band energies (4 atoms, 400 k-points, bands at 4 k-points): 6 s on 4 vCPUs (AMD EPYC).", "Our DFT code, r²SCAN DFPT Γ-point phonons, permittivity and Born charges with their ground state (4 atoms, 432 k-points, further k-points of its own for the field's response): 28 s on 4 vCPUs (AMD EPYC).", "pydefect, finite-size charge corrections, 12 runs: 2 to 3 s each on 4 vCPUs, summing to 26 s.", "Its runs, timed or not, include those on the perfect crystal, and the semilocal search for the defect's structures."]}}